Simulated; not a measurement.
{"formula": "RbPt2S3", "space_group": "R-3m", "property": "point defect", "of": {"defect": "S vacancy"}, "method": {"name": "DD-RSH-CAM supercell at one k-point, with the atoms held where r²SCAN left them after a search in PBEsol, and corrected for its size, with a higher spin's energy counted from its closed shell's by a second code", "program": "VASP 6.6.1, with our DFT code for the band gap and the permittivities, our DFT code for the energy of a higher spin against its closed shell, and pydefect 0.10.1 for the correction", "known_error": "Seven anion vacancies' levels were 0.2 eV from measured ones on average. None of those checks against measurement had a state whose energy was counted from its closed shell's by a second code, as one is here."}, "notes": ["Charges from +4 to −2 were calculated, in a supercell of 48 atoms whose images lie 10.6 Å apart. There, at one mean-value k-point, away from Γ, VASP relaxed 21 defect structures with PBEsol, and then, with r²SCAN, the best at each charge that the defect held. A relaxation stops, often at its first step in the second functional, once it is predicted to gain under 4 meV more in the first or 8 meV in the second, and that gain is counted. One that runs out of steps may have up to 50 meV left. The size correction (after Kumagai and Oba) uses a static permittivity of 5.3 to 12.5 by axis.", "The remaining notes are on the crystal's structure and ground state.", "The gap in r²SCAN is typically 20 to 30% too narrow, by our tests.", "With spin–orbit coupling a gap in r²SCAN is usually too narrow, so it needn't be nearer the real one than the gap without."], "caution": "Some of these results are doubtful; see the notes after them.", "structure": {"cell": {"a": 7.096, "c": 20.192}, "sites": [["Rb", "6c", 0, 0, 0.194], ["Pt", "3a", 0, 0, 0], ["Pt", "9e", 0.5, 0, 0], ["S", "18h", 0.1628, 0.8372, 0.6086]], "relaxed_in": "r²SCAN", "starting_structure": "a calculated one from the Materials Cloud three-dimensional crystals database, as copied in the data set Massive Atomic Diversity"}, "values": {"host_band_gap_eV": 2.59, "stable_charges": [2, 1, 0, -1, -2], "transition_levels": [{"charges": "+2/+1", "above_valence_band_eV": 0.23, "below_conduction_band_eV": 2.36}, {"charges": "+1/0", "above_valence_band_eV": 0.51, "below_conduction_band_eV": 2.09}, {"charges": "0/-1", "above_valence_band_eV": 2.15, "below_conduction_band_eV": 0.44}, {"charges": "-1/-2", "above_valence_band_eV": null, "below_conduction_band_eV": null}]}, "ground_state": {"method": "r²SCAN", "program": "our DFT code", "energy_above_hull_meV_per_atom": 0, "magnetic_order": "none"}, "notes_on_the_results": {"notes": ["VASP then ran DD-RSH-CAM on six of the defect's structures and on the perfect cell, with the atoms held. Those are the states that were stable in r²SCAN or might become so, and the hybrid hasn't tested any other charge. The valence-band top is the perfect cell's highest level, moved by r²SCAN's step from its k-point to the true top, and the gap of 2.6 eV is DD-RSH-CAM's by our DFT code. These values leave out spin–orbit coupling, which narrows the ground state's gap by 0.10 eV. DD-RSH-CAM's share of exact exchange falls from 100% at short range to 14% at long range, which is the inverse of the crystal's electronic permittivity, and is half way between at 0.4 Å. Where a band edge is made of d levels whose shell isn't full, DD-RSH-CAM's gap can be far too wide: by 1 to 3 eV in the monoxides from MnO to NiO (Liu et al., 2020, J. Phys.: Condens. Matter 32, 015502). In our tests it is 0.7 eV too wide in TiO₂, whose shell is empty, and in LiCoO₂, whose cobalt has no moment, it is 6.5 eV where HSE06 gives 4.2.", "As the Fermi level rises through the gap, the defect's charge goes from +2 to +1, then 0, then −1, then −2. (+2/+1) lies 0.23 eV above the valence-band top and 2.36 eV below the conduction-band bottom. (+1/0) lies 0.51 eV above the valence-band top and 2.09 eV below the conduction-band bottom. (0/−1) lies 2.15 eV above the valence-band top and 0.44 eV below the conduction-band bottom.", "At a charge of 0, its 3 nearest Pt (at first 2.34 to 2.40 Å away) move about 0.15 Å inwards. At a charge of −1, with one unpaired electron and 64% of the atoms' spin on one Pt and one S, its 3 nearest Pt (at first 2.34 to 2.40 Å away) move about 0.15 Å inwards. At a charge of +1, with one unpaired electron and 52% of the atoms' spin on two Pt and two S, its 3 nearest Pt (at first 2.34 to 2.40 Å away) move about 0.15 Å inwards. At a charge of −2, its 3 nearest Pt (at first 2.34 to 2.40 Å away) move about 0.2 Å inwards. At a charge of +2, with two unpaired electrons and 45% of the atoms' spin on three Pt and one S, its 3 nearest Pt (at first 2.34 to 2.40 Å away) move about 0.1 Å inwards.", "Where a closed shell's last filled and first empty orbitals lay close in energy and were at least partly localised, our DFT code relaxed it in r²SCAN both without spin and as a triplet. For the charge of +2, where they lay 0.27 eV apart, the triplet was then relaxed in VASP too, and there it lies 0.04 eV higher than the closed shell. So the spin at +2 is unsure in r²SCAN. For the charge of −2, where they lay 0.63 eV apart, the triplet puts an electron into the conduction band, and so isn't counted as a state of the defect; its total energy is 0.35 eV higher than the closed shell's. Our DFT code then ran DD-RSH-CAM on both spins, each held at its own structure in r²SCAN. The higher spin's energy is VASP's for the closed shell plus our DFT code's difference, and its atoms' spins are our DFT code's, by Hirshfeld's partition. In DD-RSH-CAM the triplet at +2 is 0.03 eV lower than the closed shell, and takes its place. That is too near for DD-RSH-CAM to settle the spin. At the closed shell's structure instead, the triplet lies 0.10 eV higher than the closed shell. In DD-RSH-CAM the triplet at −2 is 0.30 eV higher than the closed shell. At the closed shell's structure instead, the triplet lies 0.61 eV higher than the closed shell. No state with opposed spins and no net moment was sought.", "At a charge of +3, DD-RSH-CAM leaves a force of 0.9 eV/Å, net of any in the perfect cell, on an atom of a localised state that misses being stable by 0.23 eV, so that state might gain up to some tenths of an eV by relaxing.", "That near the valence-band top, and at so high a charge, (+2/+1) may not lie in the gap at all, given the error of the correction for the cell's size. That near the conduction-band bottom, and at so high a charge, (−1/−2) may not lie in the gap at all, given the error of the correction for the cell's size.", "Each charge's spin was chosen at a k-point that splits degenerate levels, and in PBEsol unless another came close there or a triplet was run as above, so a higher one may be the true one.", "At one or more charges, the potentials at the distant atoms, on which the correction for the supercell's size is aligned, disagree among themselves. So that correction is unusually uncertain there, and the values that it's likeliest to spoil aren't given."]}, "run_times": {"this_property": ["Our DFT code, r²SCAN DFPT permittivity and Born charges with their ground state (12 atoms, 108 k-points, further k-points of its own for the field's response): 25 s on 16 vCPUs (AMD EPYC).", "Our DFT code, RPA@r²SCAN dielectric matrix at one q-point with its ground state (12 atoms, 4 k-points, 1,225 empty bands, 150 eV screening cutoff): 20 s on 16 vCPUs (AMD EPYC).", "Our DFT code, DD-RSH-CAM single point (12 atoms, 4×4×4 k-mesh): 82 s on 16 vCPUs (Intel Xeon).", "Our DFT code, DD-RSH-CAM's screened stand-in single point with band energies (12 atoms, 4×4×4 k-mesh, bands at 1 k-point): 1.7 min on 16 vCPUs (Intel Xeon).", "Our DFT code, r²SCAN single point (12 atoms, 50 k-points): 7 s on 4 vCPUs (AMD EPYC).", "Our DFT code, HSE06 single point with band energies (12 atoms, 4×4×4 k-mesh, bands at 1 k-point): 53 s on 16 vCPUs (AMD EPYC).", "Our DFT code, r²SCAN single point with band energies (12 atoms, 4×4×4 k-mesh, bands at 4 k-points): 9 s on 4 vCPUs (AMD EPYC).", "Our DFT code, r²SCAN DFPT Γ-point phonons, permittivity and Born charges with their ground state (12 atoms, 108 k-points, further k-points of its own for the field's response): 54 s on 16 vCPUs (AMD EPYC).", "pydefect, finite-size charge corrections, 35 runs: 2 to 4 s each on 4 vCPUs, summing to 81 s.", "Our DFT code, r²SCAN relaxation of a supercell's atoms, to compare its spins, 4 runs (47 atoms, 1 k-point): from 46 s (1 step) to 12 min (spin-polarised, 5 steps) on 4 vCPUs (Intel Xeon), summing to 23 min.", "Our DFT code, DD-RSH-CAM single point of a supercell, to compare its spins, 6 runs (47 atoms, 1 k-point): from 63 s to 10 min (spin-polarised) on 4 vCPUs (Intel Xeon), summing to 27 min.", "Its runs, timed or not, include those on the perfect crystal, and the semilocal search for the defect's structures."]}}